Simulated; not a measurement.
{"what": "The passage of one Pb atom through monolayer 1H-WSe₂ with two neighbouring empty Se columns.", "series": ["Metals through monolayer 1H-WSe₂ with two neighbouring empty Se columns (the metal changes)", "Pb through openings in monolayer 1H-WSe₂ (the opening changes)"], "method": "Plane-wave PAW DFT in our DFT code, with a smooth cutoff about 450 eV, Gaussian smearing of 0.01 eV, a dipole correction and a search for lower electronic states at each minimum and top. Structures, and every value that names no other method, are from r²SCAN+rVV10 on Γ alone, at its own lattice constant. The values of HSE06+rVV10, rev-vdW-DF2, RPBE are single points at those structures, and not their own minima or saddles. HSE06's rVV10 has our DFT code's own fitted damping. RPBE has no dispersion. Each value under energies includes the change that r²SCAN+rVV10 gave on a Γ-centred 3×3 k-mesh. The periodic cell is neutral, with one guest, and the sheet free-standing, with no substrate, metal film or field. Energies are static, with no zero-point or thermal terms, and with collinear spin and no spin–orbit coupling.", "search": "The learned potential PET-MAD-S 1.6 proposed the structures: it dropped the atom on up to ten spots of each face (or of one, where they're alike) and put it at 16 random places in the sheet, all within 3.1 Å of the defect's middle, and relaxed 13 ways through, of which 3 had their minima relaxed in DFT. The minima and tops given here were then relaxed in r²SCAN+rVV10, with every atom free and the cell fixed, the tops by a climbing elastic band. The atom was also dropped into the widest channel in r²SCAN+rVV10 itself. The path is the lowest over all those hops, which may be joined through copies by symmetry. Hops that looked far lower than the highest weren't climbed. No path was tried on which the atom stays behind in place of one of the sheet's, so a lower route may exist.", "lab_check": "The barriers are unchecked, as we found no measured one for a metal's passage through a known opening. Against related measurements, mostly on supported sheets or bulk crystals, r²SCAN+rVV10 missed two of our marks. Taking a top under the free atom's energy plus 0.3 eV as passable, it gave 4 of 5 reported outcomes (3 of them inferred with DFT's help), but not the only one that was blocked, Au at bilayer silica. For K on graphene it gave a binding 46% (0.46 eV) stronger, and a height just over 7% lower, than those on graphite, against marks of 25% and 7%. It met our marks on 6 bond lengths in graphene's holes (1.2% off on average; 4 are EXAFS fits of N-doped carbon powders) and on adatoms' sites and magnetism (5 of 6 right, but not Co's site).", "known_errors": "The search can miss a lower path or minimum. A second one, with other random starts and twice the effort, moved 5 of 58 random cases' barriers by over 0.1 eV: one down by 0.4 eV (53%), and four up by 8 to 14%. Another learned potential led DFT to a barrier over 0.1 eV lower in 2 of 27 (by 4 to 5%), and to such a deeper minimum in 1 of 28 (by 7% of its binding). Cells about twice as large moved 10 barriers by 0.05 eV on average (1.5% of their mean, but 45% of the smallest), and their binding energies by up to 7%, though the cases that depend most on the k-mesh weren't among them. In 4 cases VASP, on the same structures, differed by up to 0.02 eV in the barrier (at most 8%) and up to 0.13 eV in the binding energy (29% of that one).", "definitions": "A minimum counts if the guest has pulled none of the sheet's atoms from its place and lies within 3.9 Å of the defect's axis, or else only where no other was found. A landing is the lowest such one that an atom dropped from that side relaxed into, which can lie within the sheet, or at which the proposed paths stopped at over 2.2 Å from the middle on that side, if the way from there has the same top. A barrier is the path's top over that landing, so it leaves out the energy to get away again afterwards. The binding energy is the free atom's and the empty sheet's, less that of the deepest minimum that counts, which needn't lie on the path. A height is over the sheet's middle plane, as that lies about the atom. The solid metal is fcc Pb.", "empty_sheet": {"cell": "W27Se50", "unstrained_lattice_constant_A": 3.299, "faces_are_alike": true, "widest_straight_channel_radius_to_the_nuclei_A": 1.65, "cell_moment_muB": {"r²SCAN+rVV10": 0.0, "HSE06+rVV10": 0.0, "rev-vdW-DF2": 0.0, "RPBE": 0.0}, "highest_filled_and_lowest_empty_level_from_the_upper_vacuum_eV": {"r²SCAN+rVV10": [-5.37, -4.51], "HSE06+rVV10": [-5.61, -4.37]}, "about": "This is the lowest form that was found from starts near the plain cut. One whose atoms have hopped to other sites could be lower.", "largest_move_as_the_opening_relaxed_A": 0.38}, "free_atom_moment_muB": {"r²SCAN+rVV10": 2.0, "HSE06+rVV10": 2.0, "rev-vdW-DF2": 2.0, "RPBE": 2.0}, "outcome": "In r²SCAN+rVV10 the opening holds the atom 2.6 eV more tightly than the perfect sheet does, so getting away costs more than passing.", "energies": {"barrier_from_above_eV": {"r²SCAN+rVV10": 2.27, "HSE06+rVV10": 1.87, "rev-vdW-DF2": 2.28, "RPBE": 2.65}, "binding_energy_eV": {"r²SCAN+rVV10": 3.49, "HSE06+rVV10": 3.81, "rev-vdW-DF2": 3.28, "RPBE": 2.4}, "top_over_the_free_atom_eV": {"r²SCAN+rVV10": -1.22, "HSE06+rVV10": -1.94, "rev-vdW-DF2": -1.0, "RPBE": 0.25}, "deepest_minimum_over_the_solid_metal_eV": {"r²SCAN+rVV10": -0.38}, "top_over_the_solid_metal_eV": {"r²SCAN+rVV10": 1.88}, "deepest_minimum_over_an_adatom_on_the_perfect_sheet_eV": {"r²SCAN+rVV10": -2.56, "HSE06+rVV10": -2.86, "rev-vdW-DF2": -2.34, "RPBE": -1.98}, "top_over_an_adatom_on_the_perfect_sheet_eV": {"r²SCAN+rVV10": -0.29, "HSE06+rVV10": -1.0, "rev-vdW-DF2": -0.06, "RPBE": 0.67}}, "agreement": {"barrier_from_above": "The 4 functionals span 0.78 eV (34% of r²SCAN+rVV10's value), and agree on the sign.", "binding_energy": "The 4 functionals span 1.41 eV (40% of r²SCAN+rVV10's value), and agree on the sign.", "top_over_the_free_atom": "The 4 functionals span 2.19 eV (180% of r²SCAN+rVV10's value), and differ in sign."}, "rates": {"about": "log₁₀ of the passages a second of an atom at the upper landing, by Arrhenius's law with an assumed, and not calculated, attempt frequency of 10¹³ per second. It leaves out getting away on the far side, and the atom's leaving by easier ways.", "at_100_C": {"r²SCAN+rVV10": -17.7, "HSE06+rVV10": -12.3, "rev-vdW-DF2": -17.8, "RPBE": -22.8, "spread_in_decades": 10.5}, "at_400_C": {"r²SCAN+rVV10": -4.0, "HSE06+rVV10": -1.0, "rev-vdW-DF2": -4.1, "RPBE": -6.8, "spread_in_decades": 5.8}}, "landing_from_above": {"height_A": 2.44, "nearest_neighbours_A": {"W": [2.91, 3.09, 3.26]}, "guest_hirshfeld_moment_muB": 0.0, "guest_bader_charge_e": 0.49, "sheet_bonds_opened": ["Se–W from 2.67 to 4.04 Å"], "sheet_bonds_made": ["Se–W from 3.69 to 2.54 Å"], "largest_move_of_a_sheet_atom_A": 1.4, "cell_moment_muB": {"r²SCAN+rVV10": 0.0, "HSE06+rVV10": 0.0, "rev-vdW-DF2": 0.0, "RPBE": 0.0}, "highest_filled_and_lowest_empty_level_from_the_upper_vacuum_eV": {"r²SCAN+rVV10": [-5.13, -4.35], "HSE06+rVV10": [-5.37, -4.2]}}, "top_of_the_path": {"height_A": -0.91, "nearest_neighbours_A": {"W": [2.6, 2.65, 2.76]}, "guest_hirshfeld_moment_muB": 0.0, "guest_bader_charge_e": -0.08, "sheet_bonds_opened": ["W–W from 2.80 to 4.81 Å"], "sheet_bonds_made": ["Se–W from 4.11 to 2.77 Å", "Se–W from 4.11 to 2.60 Å"], "largest_move_of_a_sheet_atom_A": 1.53, "cell_moment_muB": {"r²SCAN+rVV10": 0.0, "HSE06+rVV10": 0.0, "rev-vdW-DF2": 0.0, "RPBE": 0.0}, "highest_filled_and_lowest_empty_level_from_the_upper_vacuum_eV": {"r²SCAN+rVV10": [-5.17, -4.47], "HSE06+rVV10": [-5.38, -4.34]}, "energy_of_bending_the_sheet_alone_eV": 3.25}, "path": {"about": "From above to below, in r²SCAN+rVV10, without the finer mesh. Energies count from the landing from above, and the images' include the smearing's entropy.", "steps": [{"minimum_eV": 0.0, "height_A": 2.44, "nearest_neighbours_A": {"W": [2.91, 3.09, 3.26]}}, {"hop": "not climbed, as it looked far lower than the highest"}, {"minimum_eV": 0.17, "height_A": 2.48, "nearest_neighbours_A": {"W": [2.95, 3.06, 3.22]}}, {"hop": "climbed", "top_eV": 2.25, "images_height_A": [2.48, 2.28, 1.76, 0.91, 0.16, -0.91, -1.56, -2.24, -2.48], "images_eV": [0.17, 1.36, 1.92, 2.24, 2.08, 2.25, 2.04, 1.2, 0.17], "images_cell_moment_muB": [0, 0, 0, 0, 0, 0, 0, 0, 0], "its_dips_relaxed": [{"minimum_eV": 2.07, "height_A": -0.0, "nearest_neighbours_A": {"W": [2.56, 2.58, 2.73, 3.08]}}]}, {"minimum_eV": 0.17, "height_A": -2.48, "nearest_neighbours_A": {"W": [2.95, 3.06, 3.22]}}, {"hop": "not climbed, as it looked far lower than the highest"}, {"minimum_eV": 0.0, "height_A": -2.44, "nearest_neighbours_A": {"W": [2.91, 3.09, 3.26]}}], "crosses_this_far_from_the_axis_A": 0.7, "higher_paths_tops_eV": [2.47, 2.5]}, "structures": {"about": "Cartesian positions in Å, from r²SCAN+rVV10, of the guest and of 24 of the sheet's atoms about its way.", "cell": [[14.846, 8.572, 0.0], [-14.846, 8.572, 0.0], [0.0, 0.0, 17.0]], "empty": ["W 2.13 -0.62 0.00", "Se 3.93 -1.40 1.64", "Se 3.93 -1.40 -1.64", "Se -3.95 1.44 1.66", "Se -3.95 1.44 -1.66", "W -0.66 -0.38 0.00", "W -2.23 2.23 0.00", "Se -2.43 4.16 1.64", "Se -2.43 4.16 -1.64", "W 0.53 2.15 0.00", "Se 2.18 1.26 1.67", "Se 2.18 1.26 -1.67", "W -0.82 5.17 0.00", "Se 0.76 4.10 1.64", "Se 0.76 4.10 -1.64", "W 3.99 2.30 0.00", "W -2.34 -3.18 0.00", "Se -0.73 -4.14 1.66", "Se -0.73 -4.14 -1.66", "W 0.82 -3.04 0.00", "Se 2.39 -4.18 1.64", "W -3.93 -0.43 0.00", "Se -2.17 -1.25 1.72", "Se -2.17 -1.25 -1.72"], "landing_from_above": ["Pb -0.61 1.02 2.42", "W 2.21 -0.81 0.03", "Se 3.99 -1.43 1.72", "Se 3.94 -1.38 -1.67", "Se -3.96 1.46 1.65", "Se -3.90 1.49 -1.64", "W -0.36 -0.81 -0.06", "W -2.27 2.54 0.05", "Se -2.47 4.35 1.73", "Se -2.45 4.32 -1.66", "W 0.28 2.41 0.02", "Se 2.26 1.31 1.48", "Se 0.94 0.63 -1.70", "W -0.83 5.27 0.03", "Se 0.77 4.24 1.70", "Se 0.75 4.17 -1.66", "W 4.11 2.36 0.10", "W -2.34 -3.28 -0.02", "Se -0.73 -4.23 1.67", "Se -0.71 -4.22 -1.67", "W 0.86 -3.21 0.02", "Se 2.45 -4.25 1.69", "W -3.92 -0.45 -0.03", "Se -2.22 -1.37 1.65", "Se -2.20 -1.36 -1.71"], "top_of_the_path": ["Pb -0.59 0.57 -0.98", "W 2.24 -0.84 -0.04", "Se 3.96 -1.43 1.66", "Se 4.00 -1.45 -1.67", "Se -3.84 1.48 1.54", "Se -3.95 1.50 -1.70", "W -0.68 -1.90 -0.19", "W -2.20 2.63 -0.10", "Se -2.39 4.33 1.67", "Se -2.42 4.42 -1.75", "W 0.65 2.72 -0.04", "Se 2.12 1.27 1.56", "Se 2.27 1.35 -1.62", "W -0.81 5.35 -0.02", "Se 0.77 4.38 1.75", "Se 0.82 4.45 -1.75", "W 3.98 2.33 0.03", "W -2.76 -3.48 -0.02", "Se -0.72 -4.04 1.56", "Se -0.70 -4.06 -1.65", "W 1.26 -3.39 -0.02", "Se 2.63 -4.30 1.79", "W -4.09 -0.46 -0.07", "Se -2.41 -1.45 1.57", "Se -2.67 -1.65 -1.81"]}, "run_times": ["relaxation with r²SCAN+rVV10 in our DFT code (3 atoms): 8 s on 8 vCPUs (AMD EPYC).", "starting structures, relaxed by the learned potential PET-MAD-S 1.6 (77 atoms): 65 s on 4 vCPUs (AMD EPYC).", "r²SCAN+rVV10 relaxations in our DFT code, with searches for lower electronic states, 27 runs (77 to 78 atoms): 145 to 850 s each on 16 vCPUs (AMD EPYC, AMD EPYC 9755, Intel Xeon).", "a search for resting places and paths, by the learned potential PET-MAD-S 1.6 (78 atoms): 1,407 s on 8 vCPUs (AMD EPYC).", "r²SCAN+rVV10 climbing elastic band in our DFT code, with a search for lower electronic states at its top, 9 runs (78 atoms): 619 to 10,020 s each on 16 vCPUs (AMD EPYC, AMD EPYC 9755, Intel Xeon).", "single points in our DFT code, with searches for lower electronic states, by r²SCAN+rVV10, rev-vdW-DF2, RPBE, 4 runs (1 to 78 atoms): 247 to 3,523 s each on 16 vCPUs (AMD EPYC, AMD EPYC 9755, Intel Xeon).", "HSE06+rVV10 single point in our DFT code, started from r²SCAN+rVV10's, with searches for lower electronic states, 2 runs (78 atoms): 54 to 85 s each on one H100.", "single points in our DFT code, with searches for lower electronic states, by r²SCAN+rVV10 (77 atoms): 995 s on 16 vCPUs (Intel Xeon).", "HSE06+rVV10 single point in our DFT code, started from r²SCAN+rVV10's, with searches for lower electronic states, 2 runs (1 to 77 atoms): 20 to 48 s each on one H200.", "r²SCAN+rVV10 relaxation of the solid metal in our DFT code (1 atoms): 16 s on 8 vCPUs (AMD EPYC)."]}